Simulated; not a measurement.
{"pair": "Ge–Re", "atomic_numbers": [32, 75], "series": ["Short-range repulsion between Ge and another atom", "Short-range repulsion between Re and another atom"], "about": "The energy of two neutral atoms as they're pushed together, over that of the separate atoms in the same method. It sets how an ion scatters and slows in plasma etching, sputtering and implantation. Each value is that of the lowest electronic state found with the nuclei at rest. A real collision can be too fast to stay in that state, and can eject electrons, and in a solid the neighbours change the last few eV.", "method": "All-electron calculations in PySCF, spin-unrestricted, with scalar relativity (spin-free X2C), Gaussian nuclei, density fitting and no spin–orbit coupling. The basis is Dyall's uncontracted all-electron triple-zeta one, to which we added even-tempered diffuse functions, and d and f functions in its gaps. It has no counterpoise correction. Of the functionals, r²SCAN is the main one, and only ωB97M-V has a term for dispersion.", "search": "At each distance r²SCAN searched the spins and the numbers of filled σ, π, δ and φ orbitals, in the like double-zeta basis, with real orbitals and the symmetry C2v. It moved one electron at a time, tried the neighbouring distances' configurations and orbitals, and tried opposite spins on the two atoms. The other methods ranked up to twelve of its configurations within 2 eV of its lowest, in that basis. Its own lowest few and each of theirs were then run in the triple-zeta basis, where each method gives its lowest. They all start from r²SCAN's orbitals, so they can miss a state that it puts higher or lacks, as where Hartree–Fock would part the two spins further, or slide into another of the same symmetry. No solution's stability was tested, so one may be a saddle point, and too high. For each free atom, up to eight within 2 eV were run in every method. A d-block atom was also run from every high-spin filling of its s and d orbitals, and of their hybrids. Under about 100 eV, Hartree–Fock then made a like search of its own for the pair, and gives the lower of its two results. MP2 and CCSD(T) weren't run on that search's states.", "correlated_methods": "CCSD(T) is unrestricted MP2 in the triple-zeta basis, plus the difference between CCSD(T) and MP2 in the double-zeta one, without its highest empty orbitals. For the pair it's the lowest over the configurations that are lowest in r²SCAN, ωB97M-V or MP2. A run with an amplitude over 0.6 has broken down, and isn't counted, for the pair or for an atom. CCSD(T) also needs the same Hartree–Fock determinant in both bases. So under 100 eV it isn't given where a jump in the difference between their MP2 correlation energies suggests otherwise, as at about 0.2% of points. MP2 and CCSD(T) correlate the outer 41 of the 107 electrons, and are given only at distances where a gap still lies between those and the rest. In MP2 tests of four heavy pairs that freeze shallow shells, that raised the repulsion by up to 4% at 20 to 110 eV, and by up to 16% at a few eV.", "formulas": "ZBL, Kr–C and Molière aren't calculations of this pair. They're the general screened Coulomb formulas that simulators of sputtering and implantation use, with the last two on Firsov's screening length, as in SDTrimSP's manual (Mutzke et al., report IPP 2019-02).", "numerical_checks": "A sample of 89 pairs was searched again, about twice as widely. Atoms with open d shells are the hardest to search, and there is one such atom in 39 of those pairs, and two in 14. Of the sample's 1845 distances, the second search was over 0.05 eV lower at 5 (at worst by 0.08 eV, for Mg–La at 2.2 Å, or 4% of its energy of 2.11 eV), and the first at 4 (at worst by 0.12 eV, for Br–Zr at 2 Å, or 7.1% of its energy of -1.67 eV). At 24 test geometries of 12 pairs, a much finer grid, exact integrals on the same density, and dropping fewer nearly dependent functions each moved r²SCAN's repulsion by at most 0.004 eV, and at most 0.7%.", "lab_check": "This sort of pair hasn't been checked against measurements, which we have only for pairs of noble gases. Pairs of noble gases missed our check against 26 curves of 14 pairs, which were fitted to the scattering of fast beams between 1954 and 1974, and mostly come from one review (Leonas, Sov. Phys. Usp. 15, 266 (1973)). At the middles of those curves, from 0.4 to 78 eV, r²SCAN's closest approach is off by a mean 5.4% (the mark was 5%, the signed mean is +3.7% and the worst 13%), CCSD(T)'s by 5.4% and the ZBL formula's by 9.7%. In its changes between pairs, of a mean 0.61 Å, r²SCAN is off by 21% (the mark was a third), with the right sign in 219 of the 222 over 0.1 Å.", "doubts": ["All the methods lack spin–orbit coupling, which is strong in Re. In rough tests of six pairs with W, Pt, Pb or Bi (smeared r²SCAN without spin, in the double-zeta basis), it raised the repulsion by 8 to 48% at 2 to 5 eV, and moved it by up to 5% near 35 eV, and by at most 0.6% over 200 eV. So the last few eV are probably too low, and the free atom's spin needn't be the real one's.", "Some of these results are doubtful; see the notes after them."], "free_atoms_in_r²SCAN": {"Ge": {"spin": 2, "highest_filled_level_eV": -4.69}, "Re": {"spin": 5, "highest_filled_level_eV": -4.91}}, "energies_eV": [{"distance_Å": 0.35, "r²SCAN": 8288.5, "LDA": 8270.7, "PBE0": 8283.5, "ωB97M-V": 8288.0, "Hartree–Fock": 8289.3, "ZBL": 9200.5, "Kr–C": 8379.2, "Molière": 9493.6}, {"distance_Å": 0.4, "r²SCAN": 5627.6, "LDA": 5613.5, "PBE0": 5624.3, "ωB97M-V": 5628.0, "Hartree–Fock": 5629.5, "ZBL": 6344.7, "Kr–C": 5731.5, "Molière": 6791.8}, {"distance_Å": 0.45, "r²SCAN": 3956.3, "LDA": 3944.8, "PBE0": 3954.3, "ωB97M-V": 3957.5, "Hartree–Fock": 3960.0, "ZBL": 4498.9, "Kr–C": 4026.0, "Molière": 4962.6}, {"distance_Å": 0.5, "r²SCAN": 2843.9, "LDA": 2834.0, "PBE0": 2842.7, "ωB97M-V": 2845.6, "Hartree–Fock": 2849.5, "ZBL": 3262.9, "Kr–C": 2890.8, "Molière": 3682.8}, {"distance_Å": 0.6, "r²SCAN": 1493.5, "LDA": 1486.6, "PBE0": 1493.2, "ωB97M-V": 1495.2, "Hartree–Fock": 1498.0, "ZBL": 1808.9, "Kr–C": 1570.7, "Molière": 2096.2}, {"distance_Å": 0.7, "r²SCAN": 817.4, "LDA": 812.4, "PBE0": 817.5, "ωB97M-V": 818.9, "Hartree–Fock": 821.1, "ZBL": 1057.1, "Kr–C": 900.0, "Molière": 1230.2}, {"distance_Å": 0.8, "r²SCAN": 475.1, "LDA": 470.9, "PBE0": 475.3, "ωB97M-V": 476.4, "Hartree–Fock": 479.3, "ZBL": 642.4, "Kr–C": 535.8, "Molière": 737.7}, {"distance_Å": 0.9, "r²SCAN": 288.3, "LDA": 284.6, "PBE0": 288.8, "ωB97M-V": 289.6, "Hartree–Fock": 293.5, "MP2": 287.0, "CCSD(T)": 288.6, "ZBL": 402.7, "Kr–C": 328.0, "Molière": 449.5}, {"distance_Å": 1.0, "r²SCAN": 179.1, "LDA": 175.6, "PBE0": 179.6, "ωB97M-V": 180.3, "Hartree–Fock": 185.0, "MP2": 178.1, "CCSD(T)": 179.7, "ZBL": 259.1, "Kr–C": 205.0, "Molière": 277.3}, {"distance_Å": 1.1, "r²SCAN": 112.8, "LDA": 109.6, "PBE0": 113.3, "ωB97M-V": 113.9, "Hartree–Fock": 118.9, "MP2": 112.0, "CCSD(T)": 113.5, "ZBL": 170.5, "Kr–C": 130.1, "Molière": 172.8}, {"distance_Å": 1.2, "r²SCAN": 71.92, "LDA": 69.02, "PBE0": 72.43, "ωB97M-V": 72.93, "Hartree–Fock": 77.93, "MP2": 71.26, "CCSD(T)": 72.65, "ZBL": 114.5, "Kr–C": 83.52, "Molière": 108.6}, {"distance_Å": 1.3, "r²SCAN": 45.77, "LDA": 43.51, "PBE0": 46.49, "ωB97M-V": 47.05, "Hartree–Fock": 51.08, "MP2": 45.53, "CCSD(T)": 46.73, "ZBL": 78.31, "Kr–C": 54.12, "Molière": 68.72}, {"distance_Å": 1.4, "r²SCAN": 28.49, "LDA": 26.49, "PBE0": 29.16, "ωB97M-V": 29.66, "Hartree–Fock": 33.63, "MP2": 28.32, "CCSD(T)": 29.38, "ZBL": 54.47, "Kr–C": 35.33, "Molière": 43.74}, {"distance_Å": 1.5, "r²SCAN": 17.22, "LDA": 15.08, "PBE0": 17.56, "ωB97M-V": 17.99, "Hartree–Fock": 21.99, "MP2": 16.89, "CCSD(T)": 17.83, "ZBL": 38.47, "Kr–C": 23.2, "Molière": 27.99}, {"distance_Å": 1.6, "r²SCAN": 9.327, "LDA": 7.653, "PBE0": 9.845, "ωB97M-V": 10.7, "Hartree–Fock": 14.11, "MP2": 9.328, "CCSD(T)": 10.21, "ZBL": 27.54, "Kr–C": 15.32, "Molière": 17.99}, {"distance_Å": 1.8, "r²SCAN": 0.841, "LDA": -0.441, "PBE0": 1.411, "ωB97M-V": 2.187, "Hartree–Fock": 5.336, "MP2": 1.519, "CCSD(T)": 1.784, "ZBL": 14.63, "Kr–C": 6.755, "Molière": 7.515}, {"distance_Å": 2.0, "r²SCAN": -2.431, "LDA": -3.569, "PBE0": -1.891, "ωB97M-V": -1.092, "Hartree–Fock": 1.376, "MP2": -1.136, "CCSD(T)": -1.468, "ZBL": 8.086, "Kr–C": 3.018, "Molière": 3.178}, {"distance_Å": 2.2, "r²SCAN": -3.348, "LDA": -4.364, "PBE0": -2.844, "ωB97M-V": -2.015, "Hartree–Fock": -0.332, "MP2": -1.848, "CCSD(T)": -2.371, "ZBL": 4.603, "Kr–C": 1.363, "Molière": 1.358}], "closest_approach": {"about": "The turning point of a head-on collision with that energy in the centre-of-mass frame, by interpolating each method's energies.", "values": [{"energy_eV": 1, "distance_Å": {"r²SCAN": 1.794, "LDA": 1.747, "PBE0": 1.817, "ωB97M-V": 1.851, "Hartree–Fock": 2.029, "MP2": 1.826, "CCSD(T)": 1.833, "ZBL": 2.781, "Kr–C": 2.278, "Molière": 2.272}, "formulas'_errors_in_%_of_r²SCAN's_distance": {"ZBL": 55.0, "Kr–C": 27.0, "Molière": 26.7}, "of_the_methods_but_Hartree–Fock": {"spread_in_%_of_r²SCAN's_distance": 5.8, "against_ZBL": "all stop the atoms closer together"}}, {"energy_eV": 3, "distance_Å": {"r²SCAN": 1.728, "LDA": 1.692, "PBE0": 1.745, "ωB97M-V": 1.77, "Hartree–Fock": 1.9, "MP2": 1.741, "CCSD(T)": 1.756, "ZBL": 2.358, "Kr–C": 2.002, "Molière": 2.014}, "formulas'_errors_in_%_of_r²SCAN's_distance": {"ZBL": 36.4, "Kr–C": 15.8, "Molière": 16.5}, "of_the_methods_but_Hartree–Fock": {"spread_in_%_of_r²SCAN's_distance": 4.5, "against_ZBL": "all stop the atoms closer together"}}, {"energy_eV": 10, "distance_Å": {"r²SCAN": 1.59, "LDA": 1.564, "PBE0": 1.598, "ωB97M-V": 1.612, "Hartree–Fock": 1.675, "MP2": 1.589, "CCSD(T)": 1.603, "ZBL": 1.927, "Kr–C": 1.704, "Molière": 1.734}, "formulas'_errors_in_%_of_r²SCAN's_distance": {"ZBL": 21.2, "Kr–C": 7.2, "Molière": 9.1}, "of_the_methods_but_Hartree–Fock": {"spread_in_%_of_r²SCAN's_distance": 3.0, "against_ZBL": "all stop the atoms closer together"}}, {"energy_eV": 30, "distance_Å": {"r²SCAN": 1.389, "LDA": 1.376, "PBE0": 1.394, "ωB97M-V": 1.398, "Hartree–Fock": 1.427, "MP2": 1.388, "CCSD(T)": 1.396, "ZBL": 1.574, "Kr–C": 1.439, "Molière": 1.484}, "formulas'_errors_in_%_of_r²SCAN's_distance": {"ZBL": 13.3, "Kr–C": 3.6, "Molière": 6.8}, "of_the_methods_but_Hartree–Fock": {"spread_in_%_of_r²SCAN's_distance": 1.6, "against_ZBL": "all stop the atoms closer together"}}, {"energy_eV": 100, "distance_Å": {"r²SCAN": 1.127, "LDA": 1.12, "PBE0": 1.128, "ωB97M-V": 1.129, "Hartree–Fock": 1.141, "MP2": 1.125, "CCSD(T)": 1.128, "ZBL": 1.235, "Kr–C": 1.159, "Molière": 1.218}, "formulas'_errors_in_%_of_r²SCAN's_distance": {"ZBL": 9.6, "Kr–C": 2.9, "Molière": 8.1}, "of_the_methods_but_Hartree–Fock": {"spread_in_%_of_r²SCAN's_distance": 0.8, "against_ZBL": "all stop the atoms closer together"}}, {"energy_eV": 300, "distance_Å": {"r²SCAN": 0.892, "LDA": 0.889, "PBE0": 0.892, "ωB97M-V": 0.893, "Hartree–Fock": 0.895, "ZBL": 0.966, "Kr–C": 0.919, "Molière": 0.984}, "formulas'_errors_in_%_of_r²SCAN's_distance": {"ZBL": 8.3, "Kr–C": 3.0, "Molière": 10.3}, "of_the_methods_but_Hartree–Fock": {"spread_in_%_of_r²SCAN's_distance": 0.4, "against_ZBL": "all stop the atoms closer together"}}, {"energy_eV": 1000, "distance_Å": {"r²SCAN": 0.665, "LDA": 0.665, "PBE0": 0.665, "ωB97M-V": 0.666, "Hartree–Fock": 0.666, "ZBL": 0.711, "Kr–C": 0.68, "Molière": 0.74}, "formulas'_errors_in_%_of_r²SCAN's_distance": {"ZBL": 6.8, "Kr–C": 2.3, "Molière": 11.2}, "of_the_methods_but_Hartree–Fock": {"spread_in_%_of_r²SCAN's_distance": 0.2, "against_ZBL": "all stop the atoms closer together"}}, {"energy_eV": 3000, "distance_Å": {"r²SCAN": 0.4919, "LDA": 0.4914, "PBE0": 0.4918, "ωB97M-V": 0.492, "Hartree–Fock": 0.4922, "ZBL": 0.514, "Kr–C": 0.4943, "Molière": 0.536}, "formulas'_errors_in_%_of_r²SCAN's_distance": {"ZBL": 4.4, "Kr–C": 0.5, "Molière": 8.9}, "of_the_methods_but_Hartree–Fock": {"spread_in_%_of_r²SCAN's_distance": 0.1, "against_ZBL": "all stop the atoms closer together"}}]}, "momentum_transfer_cross_section": {"about": "The classical scattering integral of 1 − cos θ over the impact area, at that energy in the centre-of-mass frame, by our own quadrature. A calculated curve counts only where it's positive, so the pair's attraction is left out. The nuclear stopping is the energy that the moving atom loses to one at rest, integrated over the impact area, and so is that area times half its loss in a head-on collision. It's for the elements' mean masses, and leaves out electronic stopping.", "values": [{"energy_eV": 100, "area_Å²": {"r²SCAN": 4.61, "LDA": 4.54, "PBE0": 4.62, "ωB97M-V": 4.63, "Hartree–Fock": 4.73, "MP2": 4.59, "CCSD(T)": 4.62, "ZBL": 5.53, "Kr–C": 4.81, "Molière": 5.24}, "formulas'_errors_in_%_of_r²SCAN's_area": {"ZBL": 20.1, "Kr–C": 4.4, "Molière": 13.7}, "nuclear_stopping": {"Ge on Re": {"energy_in_the_laboratory_eV": 139, "eV_Å²": {"r²SCAN": 259.0, "ZBL": 311.0}}, "Re on Ge": {"energy_in_the_laboratory_eV": 356, "eV_Å²": {"r²SCAN": 663.0, "ZBL": 796.0}}}}, {"energy_eV": 300, "area_Å²": {"r²SCAN": 2.95, "LDA": 2.93, "PBE0": 2.95, "ωB97M-V": 2.96, "Hartree–Fock": 2.98, "ZBL": 3.45, "Kr–C": 3.11, "Molière": 3.51}, "formulas'_errors_in_%_of_r²SCAN's_area": {"ZBL": 17.0, "Kr–C": 5.3, "Molière": 18.9}, "nuclear_stopping": {"Ge on Re": {"energy_in_the_laboratory_eV": 417, "eV_Å²": {"r²SCAN": 497.0, "ZBL": 581.0}}, "Re on Ge": {"energy_in_the_laboratory_eV": 1069, "eV_Å²": {"r²SCAN": 1270.0, "ZBL": 1490.0}}}}, {"energy_eV": 1000, "area_Å²": {"r²SCAN": 1.67, "LDA": 1.67, "PBE0": 1.67, "ωB97M-V": 1.68, "Hartree–Fock": 1.68, "ZBL": 1.93, "Kr–C": 1.77, "Molière": 2.07}, "formulas'_errors_in_%_of_r²SCAN's_area": {"ZBL": 15.3, "Kr–C": 5.5, "Molière": 23.7}, "nuclear_stopping": {"Ge on Re": {"energy_in_the_laboratory_eV": 1390, "eV_Å²": {"r²SCAN": 940.0, "ZBL": 1080.0}}, "Re on Ge": {"energy_in_the_laboratory_eV": 3564, "eV_Å²": {"r²SCAN": 2410.0, "ZBL": 2780.0}}}}, {"energy_eV": 3000, "area_Å²": {"r²SCAN": 0.945, "LDA": 0.943, "PBE0": 0.945, "ωB97M-V": 0.945, "Hartree–Fock": 0.945, "ZBL": 1.05, "Kr–C": 0.967, "Molière": 1.15}, "formulas'_errors_in_%_of_r²SCAN's_area": {"ZBL": 10.9, "Kr–C": 2.4, "Molière": 21.4}, "nuclear_stopping": {"Ge on Re": {"energy_in_the_laboratory_eV": 4170, "eV_Å²": {"r²SCAN": 1590.0, "ZBL": 1760.0}}, "Re on Ge": {"energy_in_the_laboratory_eV": 10691, "eV_Å²": {"r²SCAN": 4080.0, "ZBL": 4520.0}}}}]}, "electronic_states": {"about": "In r²SCAN. The screening is the energy as a share of the bare nuclei's repulsion. The spin is the excess of electrons with one spin over those with the other, or 2S. Where S² is well over S(S + 1), the determinant mixes several spin states, and its spin needn't be the true ground state's. Other methods' spins are given where their lowest configuration's differs. A dipole is positive if the second atom's end is. The next configuration's energy is over the lowest's, and is given only where one that was run lies within 1 eV. It has to differ in its numbers of σ, π, δ or φ electrons, or of doubly filled orbitals.", "values": [{"distance_Å": 0.35, "screening": 0.0839, "electrons": "39 σ, 44 π, 20 δ, 4 φ", "spin": 1, "S²": 0.75, "highest_filled_level_eV": -2.08, "dipole_D": 3.4, "next_configuration_eV": 0.42, "starts_tried": 7}, {"distance_Å": 0.4, "screening": 0.0651, "electrons": "38 σ, 45 π, 20 δ, 4 φ", "spin": 1, "S²": 0.75, "highest_filled_level_eV": -1.86, "dipole_D": -2.28, "next_configuration_eV": 0.09, "starts_tried": 8}, {"distance_Å": 0.45, "screening": 0.0515, "electrons": "38 σ, 45 π, 20 δ, 4 φ", "spin": 1, "S²": 0.76, "highest_filled_level_eV": -1.99, "dipole_D": -1.78, "next_configuration_eV": 0.27, "starts_tried": 8}, {"distance_Å": 0.5, "screening": 0.0411, "electrons": "39 σ, 44 π, 20 δ, 4 φ", "spin": 1, "S²": 0.75, "highest_filled_level_eV": -2.81, "dipole_D": -0.99, "next_configuration_eV": 0.98, "starts_tried": 6}, {"distance_Å": 0.6, "screening": 0.0259, "electrons": "39 σ, 44 π, 20 δ, 4 φ", "spin": 1, "S²": 0.75, "highest_filled_level_eV": -4.81, "dipole_D": 1.38, "starts_tried": 6}, {"distance_Å": 0.7, "screening": 0.0166, "electrons": "39 σ, 44 π, 20 δ, 4 φ", "spin": 1, "S²": 0.75, "highest_filled_level_eV": -4.64, "dipole_D": 0.88, "starts_tried": 6}, {"distance_Å": 0.8, "screening": 0.011, "electrons": "39 σ, 44 π, 20 δ, 4 φ", "spin": 1, "S²": 0.75, "highest_filled_level_eV": -4.61, "dipole_D": 0.73, "starts_tried": 6}, {"distance_Å": 0.9, "screening": 0.00751, "electrons": "39 σ, 44 π, 20 δ, 4 φ", "spin": 1, "S²": 0.76, "highest_filled_level_eV": -4.64, "dipole_D": 0.63, "starts_tried": 8}, {"distance_Å": 1.0, "screening": 0.00518, "electrons": "39 σ, 44 π, 20 δ, 4 φ", "spin": 1, "S²": 0.76, "highest_filled_level_eV": -4.68, "dipole_D": 0.53, "starts_tried": 8}, {"distance_Å": 1.1, "screening": 0.00359, "electrons": "39 σ, 44 π, 20 δ, 4 φ", "spin": 1, "S²": 0.76, "highest_filled_level_eV": -4.72, "dipole_D": 0.47, "starts_tried": 14}, {"distance_Å": 1.2, "screening": 0.0025, "electrons": "39 σ, 44 π, 20 δ, 4 φ", "spin": 1, "S²": 0.75, "highest_filled_level_eV": -4.3, "dipole_D": 0.51, "next_configuration_eV": 0.29, "starts_tried": 35}, {"distance_Å": 1.3, "screening": 0.00172, "electrons": "40 σ, 44 π, 19 δ, 4 φ", "spin": 3, "S²": 3.76, "highest_filled_level_eV": -4.25, "dipole_D": -0.69, "spin_in_other_methods": {"LDA": 1, "ωB97M-V": 1, "MP2": 1, "CCSD(T)": 1}, "next_configuration_eV": 0.04, "starts_tried": 38}, {"distance_Å": 1.4, "screening": 0.00115, "electrons": "40 σ, 44 π, 19 δ, 4 φ", "spin": 3, "S²": 3.76, "highest_filled_level_eV": -4.06, "dipole_D": -0.25, "next_configuration_eV": 0.29, "starts_tried": 35}, {"distance_Å": 1.5, "screening": 0.000747, "electrons": "41 σ, 44 π, 18 δ, 4 φ", "spin": 3, "S²": 3.79, "highest_filled_level_eV": -4.11, "dipole_D": -0.08, "spin_in_other_methods": {"Hartree–Fock": 5}, "next_configuration_eV": 0.13, "starts_tried": 33}, {"distance_Å": 1.6, "screening": 0.000432, "electrons": "41 σ, 44 π, 18 δ, 4 φ", "spin": 3, "S²": 3.78, "highest_filled_level_eV": -4.41, "dipole_D": 1.21, "next_configuration_eV": 0.8, "starts_tried": 25}, {"distance_Å": 1.8, "screening": 4.38e-05, "electrons": "41 σ, 44 π, 18 δ, 4 φ", "spin": 3, "S²": 3.8, "highest_filled_level_eV": -4.92, "dipole_D": 1.79, "starts_tried": 25}, {"distance_Å": 2.0, "screening": -0.000141, "electrons": "41 σ, 44 π, 18 δ, 4 φ", "spin": 3, "S²": 3.87, "highest_filled_level_eV": -5.22, "dipole_D": 1.97, "starts_tried": 25}, {"distance_Å": 2.2, "screening": -0.000213, "electrons": "41 σ, 44 π, 18 δ, 4 φ", "spin": 3, "S²": 4.13, "highest_filled_level_eV": -5.25, "dipole_D": 2.0, "starts_tried": 27}]}, "convergence_with_the_basis": [{"distance_Å": 0.5, "r²SCAN_eV": {"double_zeta": 2875.3, "triple_zeta": 2843.9, "quadruple_zeta": 2838.2}, "triple_over_quadruple_in_%": 0.2}, {"distance_Å": 0.9, "r²SCAN_eV": {"double_zeta": 292.1, "triple_zeta": 288.3, "quadruple_zeta": 286.6}, "triple_over_quadruple_in_%": 0.6}, {"distance_Å": 1.4, "r²SCAN_eV": {"double_zeta": 28.82, "triple_zeta": 28.49, "quadruple_zeta": 28.24}, "triple_over_quadruple_in_%": 0.9}, {"distance_Å": 1.6, "r²SCAN_eV": {"double_zeta": 9.446, "triple_zeta": 9.327, "quadruple_zeta": 9.257}, "triple_over_quadruple_in_%": 0.8}], "against_VASP": {"about": "How close VASP's PAW files can come. These are other runs than those above: r²SCAN without spin and with Fermi smearing of 0.3 eV, for the pair and its atoms, so that both codes treat spin and occupations alike. The values are free energies. VASP had its PBE-made files, a cubic box of 11 Å and the stated cutoff. Its error is against PySCF with all electrons, and includes those of its frozen cores, its overlapping spheres, its cutoff and its box, and that of PySCF's basis. The box's reached 3.5% in tests with Cs, at 3 eV. VASP's error is given as a percentage only where the all-electron repulsion is over 3 eV. A null is a run that didn't converge or finish, as VASP's may not where its spheres overlap far.", "values": [{"distance_Å": 1.0, "all_electrons_eV": 176.0, "VASP_eV": {"Ge and Re at 400 eV": 72.5, "Ge_d and Re_pv at 400 eV": 185.4, "Ge_sv_GW and Re_sv_GW at 900 eV": 237.6}, "error_in_%": {"Ge and Re at 400 eV": -58.8, "Ge_d and Re_pv at 400 eV": 5.3, "Ge_sv_GW and Re_sv_GW at 900 eV": 35.0}}, {"distance_Å": 1.1, "all_electrons_eV": 109.7, "VASP_eV": {"Ge and Re at 400 eV": 52.04, "Ge_d and Re_pv at 400 eV": 114.7, "Ge_sv_GW and Re_sv_GW at 900 eV": 137.7}, "error_in_%": {"Ge and Re at 400 eV": -52.5, "Ge_d and Re_pv at 400 eV": 4.6, "Ge_sv_GW and Re_sv_GW at 900 eV": 25.5}}, {"distance_Å": 1.2, "all_electrons_eV": 68.66, "VASP_eV": {"Ge and Re at 400 eV": 36.91, "Ge_d and Re_pv at 400 eV": 70.3, "Ge_sv_GW and Re_sv_GW at 900 eV": 80.01}, "error_in_%": {"Ge and Re at 400 eV": -46.2, "Ge_d and Re_pv at 400 eV": 2.4, "Ge_sv_GW and Re_sv_GW at 900 eV": 16.5}}, {"distance_Å": 1.3, "all_electrons_eV": 42.76, "VASP_eV": {"Ge and Re at 400 eV": 25.64, "Ge_d and Re_pv at 400 eV": 42.45, "Ge_sv_GW and Re_sv_GW at 900 eV": 46.77}, "error_in_%": {"Ge and Re at 400 eV": -40.0, "Ge_d and Re_pv at 400 eV": -0.7, "Ge_sv_GW and Re_sv_GW at 900 eV": 9.4}}, {"distance_Å": 1.4, "all_electrons_eV": 25.83, "VASP_eV": {"Ge and Re at 400 eV": 17.06, "Ge_d and Re_pv at 400 eV": 24.95, "Ge_sv_GW and Re_sv_GW at 900 eV": 27.14}, "error_in_%": {"Ge and Re at 400 eV": -34.0, "Ge_d and Re_pv at 400 eV": -3.4, "Ge_sv_GW and Re_sv_GW at 900 eV": 5.1}}, {"distance_Å": 1.5, "all_electrons_eV": 14.51, "VASP_eV": {"Ge and Re at 400 eV": 10.35, "Ge_d and Re_pv at 400 eV": 13.84, "Ge_sv_GW and Re_sv_GW at 900 eV": 14.98}, "error_in_%": {"Ge and Re at 400 eV": -28.7, "Ge_d and Re_pv at 400 eV": -4.6, "Ge_sv_GW and Re_sv_GW at 900 eV": 3.3}}, {"distance_Å": 1.6, "all_electrons_eV": 6.976, "VASP_eV": {"Ge and Re at 400 eV": 5.141, "Ge_d and Re_pv at 400 eV": 6.653, "Ge_sv_GW and Re_sv_GW at 900 eV": 7.194}, "error_in_%": {"Ge and Re at 400 eV": -26.3, "Ge_d and Re_pv at 400 eV": -4.6, "Ge_sv_GW and Re_sv_GW at 900 eV": 3.1}}, {"distance_Å": 1.8, "all_electrons_eV": -1.123, "VASP_eV": {"Ge and Re at 400 eV": -1.454, "Ge_d and Re_pv at 400 eV": -1.101, "Ge_sv_GW and Re_sv_GW at 900 eV": -1.053}}, {"distance_Å": 2.0, "all_electrons_eV": -4.195, "VASP_eV": {"Ge and Re at 400 eV": -4.282, "Ge_d and Re_pv at 400 eV": -4.159, "Ge_sv_GW and Re_sv_GW at 900 eV": -4.169}}, {"distance_Å": 2.2, "all_electrons_eV": -4.971, "VASP_eV": {"Ge and Re at 400 eV": -5.006, "Ge_d and Re_pv at 400 eV": -4.956, "Ge_sv_GW and Re_sv_GW at 900 eV": -4.961}}, {"distance_Å": 2.4, "all_electrons_eV": -4.73, "VASP_eV": {"Ge and Re at 400 eV": -4.739, "Ge_d and Re_pv at 400 eV": -4.717, "Ge_sv_GW and Re_sv_GW at 900 eV": -4.725}}]}, "notes_on_the_results": {"doubts": ["At 1.3, 1.5 Å a coupled-cluster amplitude is over 0.25, so one determinant describes the pair poorly, and MP2 and CCSD(T) are less sure there."]}, "run_times": ["a free atom's levels in PySCF, in r²SCAN and then Hartree–Fock, to choose its frozen core, 2 runs (1 atoms): 3 to 19 s each on 16 vCPUs (AMD EPYC).", "all-electron runs of a free atom in PySCF: a search of its configurations in r²SCAN, and then LDA, PBE0, ωB97M-V, Hartree–Fock, MP2 and CCSD(T), 2 runs (1 atoms): 18 to 233 s each on 16 vCPUs (AMD EPYC).", "all-electron runs of the pair at each distance in PySCF: a search of its configurations in r²SCAN, and then LDA, PBE0, ωB97M-V, Hartree–Fock, MP2 and CCSD(T) (2 atoms): 7,106 s on 32 vCPUs (Intel Xeon).", "a search of the pair's configurations, in all-electron Hartree–Fock in PySCF (2 atoms): 2,493 s on 32 vCPUs (AMD EPYC).", "all-electron runs of a free atom in PySCF, from each high-spin filling of its s and d orbitals: r²SCAN, LDA, PBE0, ωB97M-V, Hartree–Fock, MP2 and CCSD(T) (1 atoms): 267 s on 16 vCPUs (Intel Xeon).", "a wider search of the pair's configurations, in all-electron r²SCAN in PySCF (2 atoms): 1,621 s on 32 vCPUs (AMD EPYC).", "all-electron r²SCAN single points without spin in PySCF, of the pair and its atoms (2 atoms): 271 s on 16 vCPUs (AMD EPYC)."]}